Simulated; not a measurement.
{"formula": "CaFeRuGe2", "space_group": "I-4m2", "property": "plasma frequency and Fermi velocity", "method": {"name": "r²SCAN", "program": "The DFT code and BoltzTraP2 26.3.1", "known_error": "In our tests on 28 metals, its plasma frequencies missed the measured ones by 13% in the median and were mostly too high, most of all in the magnets Fe and FeSn, at 1.7 and 2.6 times the measured."}, "notes": ["BoltzTraP2 interpolated the bands from 210 irreducible k-points. The sums over the Fermi surface are at 300 K, without spin–orbit coupling. The plasma frequency is Drude's, unscreened. All electrons are taken to have one mean free path λ, which isn't calculated. Correlations that make electrons heavier are left out.", "These are the figures of the magnetic order that is given, and can change much with that order.", "The remaining notes are on the crystal's structure and ground state.", "r²SCAN puts the magnetic metals Cr, Fe and Co too low in energy beside many of their compounds, so one that has been made can seem unstable, most of all where that element is among its competing phases.", "r²SCAN can give a metal moments that are too large, or that the real one lacks, and can choose the wrong order."], "values": {"plasma_frequency_eV": 3.51, "rms_fermi_velocity_1e5_m_per_s": 4.65, "resistivity_times_mean_free_path_1e-16_ohm_m2": 19.7, "lowest_plasma_frequency_eV": 3.41, "highest_plasma_frequency_eV": 3.56, "resistivity_times_mean_free_path_along_best_axis_1e-16_ohm_m2": 17.9, "resistivity_times_mean_free_path_along_worst_axis_1e-16_ohm_m2": 24.7, "spin_polarisation_of_current_percent": 34}, "structure": {"cell": {"a": 3.988, "c": 10.941}, "sites": [["Ca", "2a", 0, 0, 0], ["Fe", "2c", 0, 0.5, 0.25], ["Ru", "2d", 0, 0.5, 0.75], ["Ge", "4e", 0, 0, 0.3799]], "relaxed_in": "r²SCAN", "starting_structure": "a calculated one from the Alexandria database"}, "ground_state": {"method": "r²SCAN", "program": "dft", "energy_above_hull_meV_per_atom": 19, "magnetic_order": "ferromagnetic"}, "notes_on_the_results": {"notes": ["The plasma frequency is 3.56 eV in the ab plane and 3.41 along c, with a root mean square of 3.51.", "The resistivity times λ is 17.9 × 10⁻¹⁶ Ω m² in the ab plane and 24.7 along c, with a harmonic mean of 19.7.", "The mean plasma frequency is 2.87 eV for the majority spin and 2.02 eV for the minority spin, which add in squares. In these sums the two spins have 0.18 and 0.20 states per eV and atom, with root-mean-square velocities of 5.53 and 3.68 × 10⁵ m/s. With one relaxation time, the current's spin polarisation is 34%, in favour of the majority spin."]}, "run_times": {"this_property": ["r²SCAN single point with band energies, 3 runs (5 atoms, 2,304 k-points, spin-polarised): from 14 s (bands at 89 k-points) to 25 s (bands at 320 k-points) on 16 vCPUs (AMD EPYC), summing to 58 s.", "BoltzTraP2, band interpolation and Boltzmann transport, 2 runs (5 atoms, 7 bands): 6 s (89 irreducible k-points) and 7 s (210 irreducible k-points) on 4 vCPUs (AMD EPYC).", "Together these used 16 vCPU-minutes."]}}